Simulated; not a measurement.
{"formula": "BaPdCuGa2", "space_group": "P4/nmm", "property": "orbital make-up of the electronic states", "method": {"name": "r²SCAN, with Löwdin's projections of the states", "program": "our DFT code", "known_error": "In our tests on 61 crystals, our DFT code and VASP agreed within 0.05 eV on a centre and 1 point on a share nine times in ten, but another choice of orbitals often changes a share by 10 to 60% of itself, and typically moves a centre by 0.1 eV, or by 0.3 for an early metal's d and 0.7 for a metal's p."}, "notes": ["Our DFT code projects the states on free atoms' orbitals, made orthogonal by Löwdin's method, and our own script averages over energy, so counts and shares are approximate.", "A shell's centre is the mean energy of the middle 80% of its filled states, over all its element's atoms, and its marks are the means around their 10% and 90% points. Its count includes its share of the bonds, so a formally empty shell has one too.", "Energies are from the Fermi level, and states are counted down to −12 eV, or −17 for Ba 5p, Ga 4s and Ga 4p. A shell may have gaps between its marks, so its centre is a mean and needn't be a level. Weight in a distant band can pull a mark far out, and the centre too.", "Densities of states are of both spins, and are converged to about 5%, except beside narrow peaks and in dips. Those at the Fermi level are averaged over about 0.1 eV, so beside a steep edge they take in its tail.", "The rest of the states lies in shells that aren't named, such as most elements' outer s, or in no orbital, as between the atoms. Most metals' empty p shells aren't projected on, so their neighbours' counts and shares take in part of that weight.", "The empty d shell of Ba is projected on for the shares, and not for the counts.", "The d shell of Ba is wide enough to take in part of the neighbours' states, so its weight at the Fermi level can be too high.", "These states are calculated without spin–orbit coupling, which would split Ba 5p."], "values": {"filled_shells": {"Ba 5p": {"electrons_per_atom": 5.9, "centre_eV": -13.47, "lower_mark_eV": -13.7, "upper_mark_eV": -12.5}, "Pd 4d": {"electrons_per_atom": 9.3, "centre_eV": -3.36, "lower_mark_eV": -4.7, "upper_mark_eV": -2.3}, "Cu 3d": {"electrons_per_atom": 9.7, "centre_eV": -3.07, "lower_mark_eV": -3.6, "upper_mark_eV": -2.5}, "Ga 4s": {"electrons_per_atom": 1.4, "centre_eV": -6.09, "lower_mark_eV": -8.2, "upper_mark_eV": -1.6}, "Ga 4p": {"electrons_per_atom": 2.4, "centre_eV": -2.49, "lower_mark_eV": -6.8, "upper_mark_eV": -0.4}}, "states_at_the_fermi_level_per_eV_per_atom": 0.47, "mean_states_per_eV_per_atom_in_ranges_from_the_fermi_level": {"−1.5 to 0 eV": 0.45, "−0.3 to 0 eV": 0.44, "0 to 0.3 eV": 0.51, "0 to 1.5 eV": 0.48}, "shares_at_the_fermi_level_percent": {"Ga 4p": 50, "Ba 5d": 19, "Pd 4d": 12, "Ga 4s": 5, "Cu 3d": 4, "the rest": 10}, "states_at_the_fermi_level_per_eV_per_atom_of_its_element": {"Ba 5d": 0.45, "Pd 4d": 0.28, "Cu 3d": 0.1, "Ga 4s": 0.054, "Ga 4p": 0.58}}, "structure": {"origin_choice": 2, "cell": {"a": 4.369, "c": 11.095}, "sites": [["Ba", "2c", 0.25, 0.25, 0.253], ["Pd", "2a", 0.75, 0.25, 0], ["Cu", "2c", 0.25, 0.25, 0.6131], ["Ga", "2b", 0.75, 0.25, 0.5], ["Ga", "2c", 0.25, 0.25, 0.8863]], "relaxed_in": "r²SCAN", "starting_structure": "a calculated one from the Open Quantum Materials Database"}, "ground_state": {"method": "r²SCAN", "program": "our DFT code", "energy_above_hull_meV_per_atom": 71, "magnetic_order": "none"}, "notes_on_the_results": {"notes": ["Within 1.5 eV of the Fermi level the density of states, per eV and atom and averaged over about 0.1 eV, is highest (0.57) at −0.60 eV. Within 1.5 eV of the Fermi level it is lowest (0.30) at the lower end of that range."]}, "run_times": {"this_property": ["Our DFT code, r²SCAN single point with density of states, 2 runs (10 atoms, 256 k-points, 1,350-point k-mesh for the density of states): 22 s each on 16 vCPUs (AMD EPYC).", "Of these, the runs added for the analysis of the shells (methods run: r²SCAN) used 5.9 vCPU-minutes.", "Of these, the runs added for the analysis of the Fermi level (methods run: r²SCAN) used 5.9 vCPU-minutes.", "A calculation may also rest on runs that weren't added for it."]}}